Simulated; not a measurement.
{"formula": "HfOS", "space_group": "P2_13", "property": "point defect", "of": {"defect": "interstitial Hf"}, "method": {"name": "r²SCAN supercell at one k-point, searched from several starting structures in PBEsol, corrected for its size, and set against HSE06's band edges", "program": "VASP 6.6.1, with our DFT code for the band edges and the permittivity, and pydefect 0.10.1 for the correction", "known_error": "This sort of defect wasn't checked systematically, but donors' levels deeper than 0.1 eV were 0.4 eV from measured ones on average, and anion vacancies' 0.6 eV; formation energies were 0.5 eV off for Schottky and Frenkel pairs, nearly all in halides, and a like calculation of neutral oxygen vacancies was 0.8 eV off."}, "notes": ["Where Hf has a partly filled d or f shell, its levels are less sure, since r²SCAN misplaces such a shell.", "The remaining notes are on the crystal's structure and ground state.", "The gap in r²SCAN is typically 20 to 30% too narrow, by our tests.", "With spin–orbit coupling a gap in r²SCAN is usually too narrow, so it needn't be nearer the real one than the gap without."], "caution": "Some of these results are doubtful; see the notes after them.", "structure": {"cell": {"a": 5.681}, "sites": [["Hf", "4a", 0.32, 0.32, 0.32], ["O", "4a", 0.9048, 0.9048, 0.9048], ["S", "4a", 0.5812, 0.5812, 0.5812]], "relaxed_in": "r²SCAN", "starting_structure": "a calculated one from the Materials Project"}, "values": {"host_band_gap_eV": 4.01, "stable_charges": [4, 3, 2, 1, 0, -3], "further_charges_may_be_stable": true, "transition_levels": [{"charges": "+4/+3", "above_valence_band_eV": 1.1, "below_conduction_band_eV": 2.91}, {"charges": "+3/+2", "above_valence_band_eV": 1.99, "below_conduction_band_eV": 2.02}, {"charges": "+2/+1", "above_valence_band_eV": 2.89, "below_conduction_band_eV": 1.12}, {"charges": "+1/0", "above_valence_band_eV": null, "below_conduction_band_eV": null}, {"charges": "0/-3", "above_valence_band_eV": null, "below_conduction_band_eV": null}], "formation_energy_with_fermi_level_at_valence_band_top_eV": {"+4": -1.8, "+3": -0.7, "+2": 1.29, "+1": 4.18, "0": null, "-1": 11.85, "-2": 15.42, "-3": null, "-4": 23.94}, "formation_energy_with_fermi_level_in_mid_gap_eV": 5.3, "growth_for_these_energies": {"favours_the_defect": "most", "chemical_potentials_from_elements_at_0_K_eV": {"Hf": -1.35}, "in_equilibrium_with": ["solid HfO₂ from the Materials Project", "solid Hf₅S₈ (structure by analogy)"]}, "opposite_growth": {"chemical_potentials_from_elements_at_0_K_eV": {"Hf": -5.34}, "in_equilibrium_with": ["solid HfO₂ from the Materials Project", "solid HfS₃ from the Materials Project"], "adds_to_formation_energy_eV": 3.99}, "unpaired_electrons": {"+4": 0, "+3": 1, "+2": 0, "+1": 1, "0": 0, "-3": 3}, "capture_of_a_carrier": {"charge_before": 3, "captures": "electron", "zero_phonon_line_eV": 2.02, "relaxation_energy_eV": 0.4, "mean_phonon_energy_meV": null, "huang_rhys_factor": null, "classical_barrier_to_nonradiative_capture_eV": null, "emission_peak_if_radiative_eV": 1.62, "emission_width_at_300_K_eV": 0.39}}, "ground_state": {"method": "r²SCAN", "program": "our DFT code", "energy_above_hull_meV_per_atom": 0, "magnetic_order": "none"}, "notes_on_the_results": {"notes": ["Charges from +4 to −4 were calculated, in a supercell of 48 atoms whose images lie 9.8 Å apart. There, at one mean-value k-point, away from Γ, VASP relaxed 24 defect structures with PBEsol, and then, with r²SCAN, the best at each charge that the defect held. A relaxation stops, often at its first step in the second functional, once it is predicted to gain under 4 meV more in the first or 8 meV in the second, and that gain is counted. One that runs out of steps may have up to 50 meV left. The size correction (after Kumagai and Oba) uses a static permittivity of 15.4.", "Aligned by the mean electrostatic potential, HSE06's valence-band top lies 0.40 eV below r²SCAN's, and its conduction-band bottom 0.33 eV above r²SCAN's, whose gap is 3.28 eV with the supercell's settings. These values leave out spin–orbit coupling, which narrows the ground state's gap by 0.11 eV. Unless it is said below, a deep level stays put while those edges move, so its depth changes by that edge's shift.", "It isn't clear whether one of its orbitals shifts with a band edge from r²SCAN to HSE06, which leaves its donor level (between 0.26 and 0.79 eV below the conduction-band bottom) unsettled.", "At a charge of +4, it has 2 O at 1.92 to 2.08 Å and 3 S at 2.31 to 2.54 Å, and one Hf atom has moved 1.5 Å away from it. At a charge of +3, with one unpaired electron and 81% of the atoms' spin on two Hf, it has 2 O at 1.93 to 2.12 Å and 3 S at 2.33 to 2.58 Å, and one Hf atom has moved 1.4 Å away from it. At a charge of +2, it has 3 O at 2.12 to 2.37 Å and 3 S at 2.29 to 2.68 Å. At a charge of +1, with one unpaired electron and 65% of the atoms' spin on two Hf, it has 3 O at 2.14 to 2.39 Å and 3 S at 2.32 to 2.67 Å, and one Hf atom has moved 0.7 Å away from it. At a charge of 0, it has 3 O at 2.16 to 2.40 Å and 3 S at 2.34 to 2.69 Å.", "At a charge of −2 it or the atoms near it can rearrange, but the best such structure that was found misses being stable by 0.06 eV where it comes nearest: it has 1 O at 2.22 Å, 3 S at 2.29 to 2.43 Å and 1 Hf at 2.47 Å.", "From its element at 0 K, whatever else that would form, it costs 1.35 eV less.", "At a charge of +3 the defect can capture an electron from the conduction-band bottom, which frees 2.02 eV. The atoms then rearrange, by 51.3 amu^½ Å in mass-weighted distance, and give 0.40 eV to phonons, so the emission peaks at 1.62 eV. Of that relaxation, 0.25 eV is the correction for the cell's size, mostly for the ions' polarisation beyond it. The motion and its forces are only those within the cell. An atom moves by 1.5 Å or more, so that distance is too long if a like site lies nearer. By the forces that set off that motion, the phonons' mean energy is 51 meV, and so the Huang–Rhys factor is 7.9. That makes the band 0.33 eV wide at half its height in the cold, and 0.39 eV at 300 K. The two states' parabolas cross 1.6 eV up, which is the classical barrier to capture without light. Any error in HSE06's gap passes into these energies. One pair of parabolas doesn't describe so long a move, so the phonons' energy, the Huang–Rhys factor and the barrier can't be trusted. In our tests in GaN, this method's emission peaks were 0.15 to 0.9 eV too low.", "These numbers aren't settled, and are only for information. With the Fermi level at the valence-band top, the formation energy came out at 7.40 eV at a charge of 0 and 19.34 eV at −3. Counted from the valence-band top, the runs put the level (+1/0) at 3.22 eV and the level (0/−3) at 3.98 eV.", "O₂ is taken as no richer than at 1000 K and 1 bar, and all else is at 0 K. With the Fermi level less than 0.45 eV above the valence-band top its energy is below zero, so it would form until it had pushed the Fermi level back.", "At a charge of −4, where it isn't stable, the last carriers may be the band's own, which only so small a cell holds near the defect. The size correction reaches 3.1 eV, so the energy at a charge of +4 and +3 is less sure. Its structure at a charge of −3 isn't described here, and may differ by bonds that are broken or made. Each charge's spin was chosen in PBEsol, at a k-point that splits degenerate levels, so a higher one may be the true one. Only its likeliest places were calculated, so a lower one may have been missed. Only the nearest neighbours are listed, so longer bonds may be left out. HSE06 often makes so wide a gap too narrow, by a few tenths of an eV or, in the widest, by over 2 eV, so levels may lie further from one edge or both than is given, and one just inside the true gap may be missed. The edges' error also passes into the formation energies of charged states, and of those with a shallow or localised carrier.", "The remaining notes are on the crystal's structure and ground state.", "Learned potentials relaxed some other structures of this formula and put them higher, and DFT didn't calculate them, so one may still be lower."]}, "run_times": {"this_property": ["Our DFT code, r²SCAN single point (12 atoms, 54 k-points): 14 s on 4 vCPUs (Intel Xeon).", "Our DFT code, HSE06 single point with band energies (12 atoms, 32 k-points, bands at 2 k-points): 25 s on 16 vCPUs (AMD EPYC).", "Our DFT code, r²SCAN single point with band energies (12 atoms, 5×5×5 k-mesh, bands at 4 k-points): 9 s on 4 vCPUs (AMD EPYC).", "Our DFT code, r²SCAN DFPT Γ-point phonons, permittivity and Born charges with their ground state (12 atoms, 54 k-points, further k-points of its own for the field's response): 19 s on 16 vCPUs (AMD EPYC).", "pydefect, finite-size charge corrections, 31 runs: 1 to 4 s each on 4 vCPUs, summing to 80 s.", "Its runs, timed or not, include those on the perfect crystal, and any on an element, but not those behind its hull of competing phases."]}}